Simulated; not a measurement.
{"formula": "CsNaHgTe2", "space_group": "I-4m2", "property": "refractive index and optical absorption", "method": {"name": "r²SCAN+rVV10 by independent particles, moved to HSE06's gap, without excitons, local fields, phonons or spin–orbit coupling", "program": "dft", "known_error": "In our tests on 54 crystals with direct gaps over 1.2 eV, it missed the refractive index measured below the gap by 3% on average, while Abbe numbers were about a quarter too high, and absorption near the edge was often only half the measured."}, "notes": ["If p, d or f levels of Hg and Te form a band edge, spin–orbit coupling mixes them, which can shrink the spread between polarisations.", "The onsets share the error of HSE06's gap. In our tests on 150 semiconductors to which it gave 1 to 4 eV, HSE06 missed the measured gap by 0.3 eV on average, and was up to about 1 eV too narrow in ionic ones.", "The remaining notes are on the crystal's structure and ground state.", "Without spin–orbit coupling, a narrow gap in r²SCAN+rVV10 of a compound of Sb, Te, Hg or Tl can be too wide as well as too narrow.", "With spin–orbit coupling a gap in r²SCAN+rVV10 is usually too narrow, so it needn't be nearer the real one than the gap without."], "caution": "Some of these results are doubtful; see the notes after them.", "values": {"refractive_index_at_long_wavelengths": 2.68, "electronic_permittivity": 7.2, "refractive_index_at_589_nm": 3.2, "refractive_index_at_589_nm_by_polarisation": {"across c": 3.28, "along c": 3.06}, "birefringence_at_long_wavelengths": 0.1, "birefringence_at_589_nm": 0.215, "abbe_number": null, "onset_of_direct_absorption_at_1_per_μm_eV": 1.2, "onset_above_band_gap_eV": 0.08, "onset_of_direct_absorption_at_10_per_μm_eV": 2.2, "direct_absorption_at_589_nm_per_μm": 8.0, "efficiency_of_an_ideal_solar_cell_0.5_μm_thick_by_direct_absorption_percent": 30.2}, "structure": {"cell": {"a": 4.761, "c": 15.556}, "sites": [["Cs", "2a", 0, 0, 0], ["Na", "2c", 0, 0.5, 0.25], ["Hg", "2d", 0, 0.5, 0.75], ["Te", "4e", 0, 0, 0.3633]], "relaxed_in": "r²SCAN+rVV10", "starting_structure": "a guess, made by putting other elements into a known structure and scaling its cell"}, "ground_state": {"method": "r²SCAN+rVV10", "program": "dft", "energy_above_hull_meV_per_atom": 0, "magnetic_order": "none"}, "notes_on_the_results": {"notes": ["Every transition is moved up by 0.35 eV, which makes the least direct gap 1.12 eV, as in HSE06. That is also its band gap.", "The transition across r²SCAN+rVV10's least direct gap, at Γ, is allowed: its Kane energy 2|p|²/m is 2.42 eV, as a mean over polarisations (0.00 across c and 7.3 along c).", "Some polarisation reaches 1 per μm at 1.13 eV, and at 1.39 eV all of them do, a spread of 0.26 eV. By axis, it is first reached at 1.39 eV across c and 1.13 eV along c.", "Up to 8 eV, the mean ε₂, smoothed by 0.1 eV, has peaks of 8.0 at 2.8 eV and 8.3 at 5.3 eV.", "Light of 589 nm lies above the direct gap, so the index there is the real part of a complex one, which we haven't tested and which can change fast with the wavelength. The mean index doesn't rise from 656 nm to 486, where it is 3.06 and 3.05, so it has no Abbe number.", "Sunlight (AM1.5G) offers 43.8 mA/cm² above the band gap of 1.12 eV, of which a film 500 nm thick on a mirror, with no reflection at its front, absorbs 39.9. With only the radiative loss of a perfect absorber with that gap, a film's efficiency would be 30.2%.", "Spin–orbit coupling, which is left out, narrows the least direct gap by 0.20 eV, and may move the onsets by as much. The absorption at 589 nm could then be much stronger."]}, "run_times": {"this_property": ["HSE06 single point with band energies (5 atoms, 147 k-points, bands at 3 k-points): 27 s on 16 vCPUs (AMD EPYC).", "r²SCAN+rVV10 single point with independent-particle optics (5 atoms, 243 k-points, 66 bands, k·p interpolation between the k-points): 60 s on 4 vCPUs (Intel Xeon).", "r²SCAN+rVV10 single point with independent-particle optics (5 atoms, 243 k-points, 1 k-point for the optics, 10 empty bands): 22 s on 4 vCPUs (AMD EPYC).", "Together these used 13 vCPU-minutes."]}}